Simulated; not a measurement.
{"formula": "Li2FeF5", "space_group": "C2/c", "property": "vacancy", "of": {"defect": "F vacancy", "site": ["F", "8f", 0.0821, 0.3247, 0.4508], "charge": 0}, "method": {"name": "r²SCAN+U (U = 2.5 eV on Fe) supercell, relaxed in a fixed cell", "program": "dft", "known_error": ""}, "notes": ["It is in an antiferromagnetic supercell of 128 atoms that repeats every 10.1 Å.", "With a U, the energy of elemental F has a shift that is fitted to measured formation enthalpies.", "In the compound the chemical potential of F is at most its element's, and wherever it is lower, the vacancy costs less by as much.", "Only the neutral defect was calculated, though in a crystal with a gap a charged one may cost less.", "An element's sites are numbered in the order in which the structure lists them.", "The remaining notes are on the crystal's structure and ground state.", "In our tests on five chlorides and bromides, the gap in r²SCAN with a U was up to 1.5 eV too narrow. We have tested no fluoride, whose gap may be several eV too narrow.", "r²SCAN+U can choose the wrong magnetic order, or give one to a crystal that really has none."], "values": {"formation_energy_with_its_atom_put_in_its_element_eV": 3.83, "element_as": "F₂'s fitted energy", "change_of_net_moment_muB": 1.0}, "structure": {"cell": {"a": 9.975, "b": 5.054, "c": 7.14, "beta": 111.65}, "sites": [["Li", "8f", 0.1362, 0.4818, 0.2304], ["Fe", "4a", 0, 0, 0], ["F", "4e", 0, 0.819, 0.25], ["F", "8f", 0.0821, 0.3247, 0.4508], ["F", "8f", 0.185, 0.1471, 0.1481]], "relaxed_in": "r²SCAN+U (U = 2.5 eV on Fe)", "starting_structure": "a calculated one from the Materials Project"}, "ground_state": {"method": "r²SCAN+U", "program": "dft", "energy_above_hull_meV_per_atom": 8, "magnetic_order": "antiferromagnetic"}, "notes_on_the_results": {"notes": ["Of the sites that DFT relaxed, the cheapest is F2.", "Relaxing moves the nearest atoms: 1 Fe by 0.18 Å outwards; 3 Li by 0.12 to 0.38 Å outwards.", "The crystal's gap in r²SCAN+U is 3.63 eV, and the vacancy leaves 2.0 electrons in it, about 0.6 eV above the valence band, and 1.0 electrons in it, about 1.2 eV above the valence band, and 1.0 electrons in it, about 2.7 eV above the valence band.", "Taken as a simple anion's, the vacancy frees one electron. A U can hold it on single atoms, so relaxations were started with it on chosen atoms, and with none chosen. In the lowest, it goes mainly to 1 Fe at 1.9 Å from the empty site. The moment within that atom's sphere is 3.3 μB, against 4.1 in the crystal. Every start ended in that state. Other placements may be lower.", "A learned potential (PET-OMat) gave DFT its first guesses, and found no other low minimum by pushing the atoms around this vacancy. Also relaxed: F3, 0.25 eV higher (its largest move is Li's 0.33 Å and its highest filled level lies about 2.9 eV above the valence band); F1, 0.96 eV higher (its largest move is Li's 0.20 Å and its highest filled level lies about 2.9 eV above the valence band)."]}, "run_times": {"this_property": ["The learned potential PET-OMat, relaxations of a supercell with a vacancy (127 atoms, 3 defect positions): 2.4 min on 16 vCPUs (AMD EPYC).", "r²SCAN+U relaxation in a fixed cell, 10 runs (6 k-points, spin-polarised): from 2.5 min (128 atoms, 6 steps) to 13 min (127 atoms, 8 steps) on 16 vCPUs, summing to 68 min.", "r²SCAN+U single point, 3 runs (spin-polarised): from 7 s (32 atoms, 24 k-points) to 5.4 min (127 atoms, 15 k-points) on 16 vCPUs (Intel Xeon), summing to 6.0 min.", "Together these used 20 vCPU-hours.", "Its runs, timed or not, include those on the perfect crystal, but not any shared ones behind its element's energy."]}}